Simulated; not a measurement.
{"formula": "BaNd2NiO5", "space_group": "Immm", "property": "magnetic ordering temperature, exchange couplings and magnons", "method": {"name": "r²SCAN linear response, with a classical Monte Carlo", "program": "Our DFT code and UppASD 6.0.2", "known_error": "On insulators it came within a fifth of the measured ordering temperature for 10 of 16 in our first test, but within a quarter for only 3 of 11 in a second, where it gave 0.5 to 5 times the measured one."}, "notes": ["The spins are turned slightly, with all the electrons free to relax, and the energy is mapped on E = −Σ J e·e over pairs of unit vectors, so a positive J favours parallel spins.", "The response is on a k-mesh of 64 points, with 192 empty bands and a smearing of 0.05 eV.", "The response leaves out the U with which the crystal was relaxed.", "The Curie–Weiss temperature is much rougher than an ordering temperature, and can have the wrong sign where couplings compete.", "A coupling's neighbours are the number of such pairs that an atom of its first site has, on average.", "With the same couplings, quantum spins S would have mean-field and Curie–Weiss temperatures (S + 1)/S times as large as these classical ones.", "For Cr, Mn, Fe and Ni, r²SCAN's couplings are about 1.1 to 1.7 times too strong (judging by Alaei et al., arXiv:2504.15764). Classical spins order too low, which partly hides that in the temperature.", "The remaining notes are on the crystal's structure and ground state.", "Nd is calculated as trivalent, with its 4f electrons held in the core, so their moment and levels are left out. Its PAW file is pslibrary's, regenerated with an added f projector that was set by agreement with VASP.", "In our tests on oxides of divalent Mn or Ni, the gap in r²SCAN with a U was mostly too narrow, by up to 1.8 eV.", "r²SCAN+U can choose the wrong magnetic order, or give one to a crystal that really has none."], "caution": "Some of these results are doubtful; see the notes after them.", "structure": {"cell": {"a": 3.837, "b": 5.942, "c": 11.739}, "sites": [["Ba", "2a", 0, 0, 0], ["Nd", "4j", 0.5, 0, 0.2975], ["Ni", "2c", 0.5, 0.5, 0], ["O", "2d", 0.5, 0, 0.5], ["O", "8l", 0, 0.2415, 0.3558]], "relaxed_in": "r²SCAN+U (U = 2.4 eV on Ni)", "starting_structure": "a measured one from the Crystallography Open Database"}, "values": {"neel_temperature_without_4f_moments_K": null, "mean_field_temperature_without_4f_moments_K": 253, "curie_weiss_temperature_without_4f_moments_K": -238, "model_keeps_the_order": true, "magnon_bandwidth_meV": 71, "fastest_magnon_speed_km_per_s": 41, "mean_spins_with_what_they_induce_μB": {"Ni": 1.91}, "chief_couplings": [{"pair": "Ni–Ni", "distance_Å": 3.84, "neighbours": 2, "spins": "opposed", "J_meV": -31.5}, {"pair": "Ni–Ni", "distance_Å": 6.85, "neighbours": 8, "spins": "half opposed", "J_meV": -0.08}, {"pair": "Ni–Ni", "distance_Å": 7.67, "neighbours": 2, "spins": "parallel", "J_meV": 1.2}]}, "ground_state": {"method": "r²SCAN+U", "program": "our DFT code", "energy_above_hull_meV_per_atom": 0, "magnetic_order_without_4f_moments": "antiferromagnetic"}, "notes_on_the_results": {"notes": ["In this calculation it is an insulator. The 4f spins of Nd are left out, since those electrons are held in the core. So these results are for the other spins alone. In the real crystal the 4f spins couple to those, which can change the order, its temperature and its magnons, most where the other spins' own couplings are weak.", "All of one atom's couplings add up to: Ni +65.3 meV. In such a sum each counts as positive where it favours this order. The model fades them out between 7 and 14 Å, and each sum is of the faded ones, though the chief couplings are given whole. In the model, parallel spins lie 63 meV per spin above this order, with the structure held.", "This order isn't quite stable in the model, but cooling it in UppASD finds nothing that is lower by a thousandth of its energy.", "In a classical Monte Carlo (UppASD) it orders at 17 K, against 253 K in mean field. Its couplings of over a twentieth of the strongest join the spins only into chains. The Monte Carlo's figure then rests on what little holds the order together, and on the shape of the sample that was simulated, so it isn't given as a value. Whether and where the real crystal orders would also depend on quantum fluctuations and on the anisotropy, which is left out.", "The magnons are from linear spin-wave theory without anisotropy. The long waves' speed in the slowest direction couldn't be settled."]}, "run_times": {"this_property": ["Our DFT code, r²SCAN single point (18 atoms, 63 k-points, spin-polarised, light settings): 8 s on 16 vCPUs (AMD EPYC).", "Our DFT code, r²SCAN single point with exchange couplings (18 atoms, 64 k-points, spin-polarised): 84 s on 16 vCPUs (AMD EPYC).", "UppASD, classical Heisenberg Monte Carlo temperature scan with the model's ground state and spin waves (2 spins and 84 couplings per cell, supercells of some thousands of spins): 34 s on 16 vCPUs (AMD EPYC).", "Together these used 34 vCPU-minutes."]}}